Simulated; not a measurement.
{"formula": "ScAlGe", "space_group": "Cmcm", "property": "surface energy and work function", "of": {"face": "(1 3 0)", "termination": "Ge, with Sc at 0.23 Å beneath it as cut"}, "method": {"name": "r²SCAN on a slab", "program": "dft", "known_error": "In our r²SCAN tests, work functions were 0.2 eV too low on average and up to 0.7 (37 faces of 16 crystals), and five elements' mean surface energies within 21% of measurement; compounds' are untested."}, "notes": ["The surface stress is rough: in our test on one face of a metal, it went from 0.8 to 1.9 N/m with the mesh and the thickness.", "The cut breaks 18.9 Sc–Al (3.03 to 3.40 Å), 9.4 Al–Ge (2.65 Å), 9.4 Sc–Ge (2.77 to 3.01 Å) and 4.7 Sc–Sc (3.60 Å) bonds per nm², for the two new faces together.", "The slab is bare and stoichiometric. A learned potential (PET-OMat) chose its cut and starting positions, from which r²SCAN relaxed it. A reconstruction may have been missed, and no other thickness was tried."], "values": {"surface_energy_J_per_m2": 0.95, "work_function_eV": 4.15, "tensile_surface_stress_averaged_over_directions_N_per_m": 1.9, "outer_atoms_move_out_from_slab_middle_A": {"Ge": 0.05}}, "structure": {"cell": {"a": 3.916, "b": 9.935, "c": 5.513}, "sites": [["Sc", "4c", 0, 0.3126, 0.25], ["Al", "4a", 0, 0, 0], ["Ge", "4c", 0, 0.6154, 0.25]], "relaxed_in": "r²SCAN", "starting_structure": "a calculated one from the Materials Project", "slab": {"atoms": 30, "thickness_A": 12.6, "surface_cell": {"a": 5.51, "b": 7.69, "gamma": 90.0}}}, "ground_state": {"method": "r²SCAN", "program": "dft", "energy_above_hull_meV_per_atom": 0, "magnetic_order": "none"}, "run_times": {"this_property": ["The learned potential PET-OMat, first guess at the structure, which DFT may not use (6 atoms): 9 s on 4 vCPUs (AMD EPYC).", "The learned potential PET-OMat, screening and relaxations of candidate slabs, 3 runs (at most 112 atoms): from 32 s (1 face) to 1.8 min (12 faces) on 16 vCPUs (AMD EPYC), summing to 2.9 min.", "r²SCAN relaxation in a fixed cell, 5 runs (cell with vacuum): from 18 s (18 atoms, 70 k-points, 4 steps) to 38 s (36 atoms, 35 k-points, 6 steps) on 16 vCPUs (AMD EPYC), summing to 2.4 min.", "r²SCAN single point, 10 runs: from 10 s (6 atoms, 1,960 k-points) to 62 s (36 atoms, 88 k-points, cell with vacuum) on 16 vCPUs (AMD EPYC), summing to 4.3 min.", "Together these used 2.6 vCPU-hours.", "These runs were for 5 cuts of its faces together."]}}